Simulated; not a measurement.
{"formula": "La2Pd3PtAl4", "space_group": "P-4m2", "property": "orbital make-up of the electronic states", "method": {"name": "r²SCAN, with Löwdin's projections of the states", "program": "our DFT code", "known_error": "In our tests on 61 crystals, our DFT code and VASP agreed within 0.05 eV on a centre and 1 point on a share nine times in ten, but another choice of orbitals often changes a share by 10 to 60% of itself, and typically moves a centre by 0.1 eV, or by 0.3 for an early metal's d and 0.7 for a metal's p."}, "notes": ["Our DFT code projects the states on free atoms' orbitals, made orthogonal by Löwdin's method, and our own script averages over energy, so counts and shares are approximate.", "A shell's centre is the mean energy of the middle 80% of its filled states, over all its element's atoms, and its marks are the means around their 10% and 90% points. Its count includes its share of the bonds, so a formally empty shell has one too.", "Energies are from the Fermi level, and states are counted down to −12 eV, or −17 for La 5d and Al 3p. A shell may have gaps between its marks, so its centre is a mean and needn't be a level. Weight in a distant band can pull a mark far out, and the centre too.", "Densities of states are of both spins, and are converged to about 5%, except beside narrow peaks and in dips. Those at the Fermi level are averaged over about 0.1 eV, so beside a steep edge they take in its tail.", "The rest of the states lies in shells that aren't named, such as most elements' outer s, or in no orbital, as between the atoms. Most metals' empty p shells aren't projected on, so their neighbours' counts and shares take in part of that weight.", "The d shell of La is wide enough to take in part of the neighbours' states, so its weight in the filled states and at the Fermi level can be too high.", "The f shell of La is empty in the free atom, so its count is mixed in from other states, and its weight in the filled states and at the Fermi level depends much on the projection.", "These states are calculated without spin–orbit coupling, which would split Pt 5d."], "structure": {"cell": {"a": 4.396, "c": 10.178}, "sites": [["La", "2g", 0, 0.5, 0.2477], ["Pd", "1a", 0, 0, 0], ["Pd", "2g", 0, 0.5, 0.6297], ["Pt", "1b", 0.5, 0.5, 0], ["Al", "1c", 0.5, 0.5, 0.5], ["Al", "1d", 0, 0, 0.5], ["Al", "2g", 0, 0.5, 0.8782]], "relaxed_in": "r²SCAN", "starting_structure": "a calculated one from the Alexandria database"}, "values": {"filled_shells": {"La 5d": {"electrons_per_atom": 2.1, "centre_eV": -2.39, "lower_mark_eV": -6.0, "upper_mark_eV": -0.2}, "La 4f": {"electrons_per_atom": 0.2, "centre_eV": -1.99, "lower_mark_eV": -4.7, "upper_mark_eV": -0.2}, "Pd 4d": {"electrons_per_atom": 9.3, "centre_eV": -3.65, "lower_mark_eV": -4.9, "upper_mark_eV": -2.5}, "Pt 5d": {"electrons_per_atom": 9.0, "centre_eV": -3.79, "lower_mark_eV": -5.3, "upper_mark_eV": -2.3}, "Al 3p": {"electrons_per_atom": 2.0, "centre_eV": -2.77, "lower_mark_eV": -5.8, "upper_mark_eV": -0.3}}, "states_at_the_fermi_level_per_eV_per_atom": 0.73, "mean_states_per_eV_per_atom_in_ranges_from_the_fermi_level": {"−1.5 to 0 eV": 0.5, "−0.3 to 0 eV": 0.71, "0 to 0.3 eV": 0.68, "0 to 1.5 eV": 0.5}, "shares_at_the_fermi_level_percent": {"Al 3p": 42, "La 5d": 30, "Pd 4d": 10, "Pt 5d": 5, "La 4f": 3, "the rest": 11}, "states_at_the_fermi_level_per_eV_per_atom_of_its_element": {"La 5d": 1.08, "La 4f": 0.1, "Pd 4d": 0.23, "Pt 5d": 0.35, "Al 3p": 0.76}}, "ground_state": {"method": "r²SCAN", "program": "our DFT code", "energy_above_hull_meV_per_atom": 25, "magnetic_order": "none"}, "notes_on_the_results": {"notes": ["Within 1.5 eV of the Fermi level the density of states, per eV and atom and averaged over about 0.1 eV, is highest (0.73) at the Fermi level. It stays above half of that from −1.18 to +1.23 eV. Within 1.5 eV of the Fermi level it is lowest (0.31) at −1.30 eV."]}, "run_times": {"this_property": ["Our DFT code, r²SCAN single point with density of states (10 atoms, 256 k-points, 1,575-point k-mesh for the density of states): 29 s on 16 vCPUs (AMD EPYC)."]}}